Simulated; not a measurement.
{"formula": "Sc2Si", "space_group": "Pnma", "property": "relaxed structure and formation energy", "method": {"name": "r²SCAN", "program": "dft", "known_error": "On alloys and other crystals with few anions or none in our tests, it missed measured formation enthalpies by 0.05 eV per atom and volumes by 1.5% on average. Its competing phases and elements may have used one too. Put on one zero, their energies agreed within 0.13 meV per atom in nine of ten, but about one magnetic run in fifty ended in another state."}, "notes": ["DFT took every step of the relaxation. No distortion of lower symmetry was looked for, except any that an order of spins or orbitals brings, so the crystal may be unstable against one.", "The hull is built from a list of measured and predicted phases of these elements, in the same method. Most of those were relaxed by a learned potential and then loosely by DFT, which in a few left the potential's cell as it was.", "In our tests the cohesive energies of 22 transition metals missed by 0.4 eV per atom on average, and a compound carries its elements' errors in proportion.", "The states at the Fermi level are averaged over about 0.1 eV.", "A label such as Sc1 counts that element's sites, in the structure's order.", "The formation energy is relative to hcp Sc (ferromagnetic in r²SCAN, unlike the real metal; the moments lower it by about 40 meV per atom) and diamond Si.", "Our list of phases has no other structure of this formula, so none was compared.", "r²SCAN can give a metal moments that are too large, or that the real one lacks, and can choose the wrong order."], "caution": "Some of these results are doubtful; see the notes after them.", "structure": {"cell": {"a": 7.121, "b": 4.092, "c": 8.423}, "sites": [["Sc", "4c", 0.0352, 0.25, 0.1685], ["Sc", "4c", 0.1395, 0.25, 0.5631], ["Si", "4c", 0.2481, 0.25, 0.8715]], "relaxed_in": "r²SCAN", "before_relaxation": {"source": "a calculated one from the Open Quantum Materials Database", "space_group": "Pnma", "cell": {"a": 7.031, "b": 4.035, "c": 8.552}, "sites": [["Sc", "4c", 0.0416, 0.25, 0.171], ["Sc", "4c", 0.1348, 0.25, 0.5652], ["Si", "4c", 0.2422, 0.25, 0.8703]]}}, "values": {"formation_energy_eV_per_atom": -0.662, "energy_above_hull_meV_per_atom": 58, "cohesive_energy_eV_per_atom": 4.9, "band_gap_eV": 0.0, "states_at_fermi_level_per_eV_per_atom": 0.45, "unenhanced_sommerfeld_coefficient_mJ_per_K2_per_mol_of_atoms": 1.07, "density_g_per_cm3": 3.19, "volume_Å3_per_atom": 20.45, "magnetic_order": "ferromagnetic", "kind_of_order_is_decided_in_this_method": true, "net_moment_μB_per_formula_unit": 1.82, "dimensions_of_bonding": 3, "is_polar": false, "nearest_neighbours_Å": {"Sc–Si": 2.71}, "neighbours": {"Sc1": "5 Si (2 at 2.89, 1 at 2.93 and 2 at 3.08 Å) and 8 Sc at 3.22 to 3.54 Å", "Sc2": "4 Si (1 at 2.71, 2 at 2.73 and 1 at 2.84 Å) and 8 Sc at 3.04 to 3.43 Å [distorted cuboctahedron]", "Si": "9 Sc at 2.71 to 3.08 Å"}, "lowest_mixture_of_other_formulas": [{"formula": "Sc5Si3", "space_group": "P6_3/mcm", "share_of_atoms": 0.889, "formation_energy_eV_per_atom": -0.81, "structure_is_from": "the Materials Project"}, {"formula": "Sc", "share_of_atoms": 0.111}], "energy_above_that_mixture_meV_per_atom": 58}, "notes_on_the_results": {"notes": ["Started from a learned potential's guess instead, DFT relaxes the crystal into another form, which isn't clearly lower."]}, "run_times": {"relaxation_and_ground_state": ["The learned potential PET-MAD, first guess at the structure, which DFT may not use (12 atoms): 16 s on 4 vCPUs (AMD EPYC).", "r²SCAN single point, 5 runs (12 atoms): from 11 s (210 k-points, light settings) to 33 s (40 k-points, spin-polarised) on 4 vCPUs (AMD EPYC), summing to 1.7 min.", "r²SCAN single point, 22 runs (spin-polarised): from 11 s (12 atoms, 210 k-points, light settings) to 46 s (12 atoms, 360 k-points) on 16 vCPUs (AMD EPYC), summing to 8.9 min.", "r²SCAN relaxation, 5 runs (12 atoms): from 15 s (168 k-points, 7 steps) to 52 s (168 k-points, spin-polarised, 6 steps) on 16 vCPUs (AMD EPYC), summing to 2.9 min.", "r²SCAN single point (12 atoms, 168 k-points, spin-polarised, light settings): 28 s on 16 vCPUs (AMD EPYC).", "r²SCAN single point with band energies (12 atoms, 360 k-points, bands at 186 k-points, spin-polarised): 34 s on 16 vCPUs (AMD EPYC).", "Together these used 3.6 vCPU-hours."]}}